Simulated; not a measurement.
{"formula": "RbPdRu2O8", "space_group": "C2/m", "property": "electric field gradients and quadrupole couplings", "method": {"name": "r²SCAN", "program": "dft", "known_error": "In our tests on 74 crystals, none a known magnet or with a U, 83 quadrupole couplings lay typically 10% from the measured ones, but small ones can be far off, and in four salts with nearly degenerate d orbitals Fe's Mössbauer splittings were mostly 1.6 to 3 times too large."}, "notes": ["The gradients are for atoms at rest. Vzz is the tensor's principal value of largest size. A coupling is the size of eQVzz/h, for the isotope's tabulated quadrupole moment Q (Stone, IAEA, INDC(NDS)-0833, 2021). A site's number counts its element's sites in the structure's order.", "The gradients are those of the magnetic state, whose order, uneven filling of the orbitals or slight distortion can give a site a gradient or an asymmetry that the structure's symmetry forbids. Where it makes a site's atoms differ, the largest is given. An NQR line leaves out the hyperfine field of that order, which would split it.", "The remaining notes are on the crystal's structure and ground state.", "r²SCAN can choose the wrong magnetic order, or give one to a crystal that really has none."], "caution": "Some of these results are doubtful; see the notes after them.", "structure": {"cell": {"a": 8.166, "b": 5.922, "c": 8.052, "beta": 101.93}, "sites": [["Rb", "2a", 0, 0, 0], ["Pd", "2c", 0, 0, 0.5], ["Ru", "4i", 0.407, 0, 0.7093], ["O", "4i", 0.2481, 0, 0.5183], ["O", "4i", 0.3209, 0, 0.8876], ["O", "8j", 0.0222, 0.2527, 0.693]], "relaxed_in": "r²SCAN", "starting_structure": "a calculated one from the Alexandria database"}, "values": {"sites": {"Rb": {"Vzz_1e21_V_per_m2": -7.19, "asymmetry": 0.26, "Vzz_axis": "at 38° to its shortest bond (to O)", "isotope": "87Rb", "quadrupole_coupling_size_MHz": 23.2, "highest_NQR_line_MHz": 11.7}, "Pd": {"Vzz_1e21_V_per_m2": null}, "Ru": {"Vzz_1e21_V_per_m2": 5.47, "asymmetry": 0.51, "isotope": "101Ru", "quadrupole_coupling_size_MHz": 60.9, "highest_NQR_line_MHz": 17.4}, "O1": {"Vzz_1e21_V_per_m2": 10.1, "asymmetry": 0.94, "isotope": "17O", "quadrupole_coupling_size_MHz": 6.26, "highest_NQR_line_MHz": 1.67}, "O2": {"Vzz_1e21_V_per_m2": 6.81, "asymmetry": 0.09, "isotope": "17O", "quadrupole_coupling_size_MHz": 4.21, "highest_NQR_line_MHz": 1.26}, "O3": {"Vzz_1e21_V_per_m2": 8.52, "asymmetry": 0.46, "isotope": "17O", "quadrupole_coupling_size_MHz": 5.27, "highest_NQR_line_MHz": 1.52}}}, "ground_state": {"method": "r²SCAN", "program": "dft", "energy_above_hull_meV_per_atom": 88, "magnetic_order": "antiferromagnetic"}, "notes_on_the_results": {"notes": ["In 10²¹ V/m², Vzz comes out as +6.31 (asymmetry 0.13) at Pd. That isn't given as a value, since it's what is left of large parts that cancel, on which our codes have disagreed.", "Where the asymmetry is near 1, Vzz's sign and axis say little.", "The remaining notes are on the crystal's structure and ground state.", "Without a U, the gap in r²SCAN of a compound with moments on an open d shell can be several times too narrow.", "The ground state leaves out spin–orbit coupling, which is strong on Ru, and can change or remove the moments, and with them the order and any gap."]}, "run_times": {"this_property": ["r²SCAN single point with electric field gradients (24 atoms, 120 k-points, spin-polarised): 25 s on 16 vCPUs (AMD EPYC)."]}}